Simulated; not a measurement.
{"material": "amorphous SiO₂/largely crystalline HfO₂ with an oxide layer of 50% Lu and 50% Yb", "family": "dipole layers between amorphous silica and largely crystalline hafnia", "design": {"dopant": "Lu", "codopant": "Yb", "share": 50}, "added_cations_1e14_per_cm2": {"Lu": 3.63, "Yb": 3.63}, "method": "Learned potentials made this structure. NEP89 quenched the two films, and PET-MAD relaxed them, and then, with every mass set to 25 u, melted the middle of the stack at 5000 K, held it at 3200 K for 4.5 ps, cooled it to 1400 K in 9 ps and then to 100 K, and relaxed it. r²SCAN in VASP at 420 eV (PAW, Γ point, dipole correction) then relaxed it for up to 12 steps, towards 0.12 eV/Å. Atoms tagged 0 stayed where the potentials put them, and those tagged 2 moved as one body. A threshold shift is the vacuum step of a blank, which is the same stack with a layer of HfO₂, less this stack's. The learned potential is poor for open 4f shells, so it melted Lu in place of Yb, and only the DFT relaxation tells the two apart. There Yb is trivalent, with its 4f electrons held in the core, so their levels are left out of the gap. Our DFT code has no PAW file of Eu, Gd or Yb with 4f in the core, so VASP calculated these cells. The undoped ones are our DFT code's.", "check_against_measurements": "This method missed its check: for six elements, differences between mean shifts were 0.32 V off, where 0.25 was allowed and predicting no change gives 0.44. That supports a large change's direction, and not its size. The other quantities are unchecked. No measured shift was compared for Lu. No measured shift was compared for Yb.", "limits": "There is no silicon channel, gate metal or fixed charge, and the layer was put at the interface by hand. The potentials have no explicit long-range electrostatics. PET-MAD's energies favour large dipoles more than r²SCAN's do, so it probably exaggerates differences between layers. The slab's free faces can set its gap. The melt's height is fixed by an assumed volume for each oxide, which the added thickness mostly repeats.", "note": "This is one small glass. Its step scatters from glass to glass by 0.6 to 1.2 V, depending on the layer, so only the mean of many is a prediction. A state's shares are of its weight inside VASP's PAW spheres, and another division would give other shares.", "zero_of_the_shifts": "The blank only adds HfO₂ to HfO₂, which should shift nothing, yet its vacuum step lies 0.26 ± 0.05 V from that of the stack with no layer, for an unknown cause. So the zero of these shifts is unsure by about that much, and those from the blank were mostly more negative than the measured ones.", "threshold_shift_of_all_cells_V": {"mean": -0.288, "standard_error": 0.083, "cells": 128, "mean_from_the_stack_with_no_layer": -0.023}, "r2SCAN": {"vacuum_step_hafnia_less_silica_eV": -1.518, "slab_gap_eV": 3.576, "highest_filled_state_shares": {"Si": 0.0, "O": 0.94, "Hf": 0.0, "Yb": 0.01, "Lu": 0.05}, "lowest_empty_state_shares": {"Si": 0.0, "O": 0.15, "Hf": 0.85, "Yb": 0.0, "Lu": 0.0}, "threshold_shift_V": -0.266, "largest_force_left_eV_per_angstrom": 0.643, "dopants": {"Lu": {"effective_coordination_number": 4.91, "oxygen_bond_angstrom": 2.151, "share_of_its_oxygens_on_Si": 0.39, "share_of_its_oxygens_on_Hf": 0.61}, "Yb": {"effective_coordination_number": 5.14, "oxygen_bond_angstrom": 2.168, "share_of_its_oxygens_on_Si": 0.67, "share_of_its_oxygens_on_Hf": 0.48}}, "Si_O_Si_bridges": 39, "oxygens_on_one_Si": 18, "O_O_bonds": 0}, "structure_from_the_learned_potentials": {"cell_angstrom": [10.5, 10.5, 29.0], "elements": "Si Si Si O O Si O Si O O O O O Si O Si O Si O O O Si O O Si O O O O O Si Si Si O Si Si O Si O O O O Si O Si O O O O O Si Si O O O Si Si O O O Si O O Si O O O O O O O O O O Hf O Hf Hf Hf O O Hf O O O O O O Hf Hf O Hf Hf O O Hf Hf O O Hf Hf Hf O O O Hf O Hf O Hf Hf O O O O O Hf O O Hf O O O O O O O O O O Hf O O O O O Hf O O Hf O O O Hf O Yb O O O O O Yb Lu Lu O O O Yb O O Yb O Lu Lu", "tags": "01111111100001010101110111110010001100111110011111000000000100001001011121112222112112211221212212122121211122121112112211112121121122212122222111111111111111111111", "positions_angstrom": [[6.223, 4.49, 6.473], [6.197, 4.057, 9.591], [8.48, 2.693, 10.517], [5.361, 1.098, 12.428], [7.903, 7.72, 13.695], [4.292, 6.193, 10.941], [0.865, 5.074, 9.186], [1.254, 8.193, 15.124], [4.024, 5.861, 12.462], [4.187, 0.811, 5.823], [7.568, 8.087, 5.924], [6.368, 3.982, 8.001], [7.666, 4.291, 5.725], [4.316, 8.148, 15.26], [9.73, 7.758, 7.406], [4.644, 1.997, 11.284], [4.166, 2.169, 8.017], [1.151, 10.167, 12.851], [9.373, 4.705, 7.66], [9.96, 3.131, 10.031], [0.473, 9.907, 11.36], [0.408, 1.999, 14.731], [4.89, 8.663, 6.278], [1.11, 9.335, 16.264], [7.788, 6.496, 12.562], [5.035, 7.678, 10.759], [6.73, 5.394, 13.077], [3.495, 2.992, 11.61], [3.679, 10.112, 8.116], [10.27, 10.38, 7.133], [7.364, 10.472, 9.289], [9.988, 9.17, 8.147], [6.169, 7.696, 6.733], [6.127, 0.39, 8.298], [6.499, 7.916, 10.04], [1.393, 5.861, 10.492], [9.416, 6.224, 5.376], [9.2, 7.764, 5.871], [8.591, 2.486, 12.106], [2.936, 6.142, 10.086], [2.647, 0.24, 12.908], [9.242, 5.824, 12.606], [1.224, 8.767, 10.389], [8.571, 9.499, 8.824], [10.389, 3.931, 8.672], [6.646, 9.533, 10.433], [8.037, 1.318, 9.832], [7.523, 7.095, 10.986], [5.354, 5.309, 10.071], [1.128, 1.554, 16.079], [9.216, 4.729, 6.029], [3.746, 9.859, 6.496], [6.428, 7.874, 8.357], [5.076, 3.48, 5.868], [2.205, 9.547, 5.956], [0.645, 10.102, 5.8], [0.906, 2.618, 6.13], [0.977, 9.071, 8.767], [0.717, 1.18, 5.328], [5.672, 2.659, 10.219], [3.995, 2.358, 6.397], [5.842, 6.102, 6.435], [2.51, 2.918, 6.004], [4.596, 0.791, 8.779], [4.167, 0.711, 10.329], [0.59, 2.769, 7.75], [10.373, 3.712, 5.454], [2.722, 8.796, 10.865], [10.183, 8.895, 5.105], [4.469, 8.784, 16.731], [4.739, 4.149, 16.74], [0.602, 7.275, 10.629], [9.771, 4.764, 22.073], [6.746, 1.24, 14.868], [6.292, 1.83, 19.738], [7.597, 3.114, 19.039], [1.022, 0.629, 22.366], [6.271, 8.537, 23.463], [2.767, 3.29, 23.465], [6.271, 10.011, 22.074], [4.768, 3.251, 19.623], [0.96, 10.486, 17.832], [6.271, 2.038, 21.88], [1.049, 1.209, 20.126], [2.894, 6.336, 18.17], [4.519, 1.994, 23.838], [1.021, 1.999, 23.838], [6.287, 0.367, 18.283], [4.286, 10.169, 18.074], [9.771, 3.292, 23.466], [2.772, 10.014, 22.08], [9.695, 7.447, 19.708], [6.268, 3.289, 23.465], [2.704, 1.163, 18.114], [1.021, 7.247, 23.839], [9.774, 8.541, 23.467], [2.914, 7.578, 19.726], [2.771, 2.041, 21.88], [2.411, 9.264, 18.799], [4.521, 0.627, 22.365], [4.519, 5.875, 22.359], [8.628, 7.306, 15.507], [6.274, 7.287, 21.876], [4.458, 6.13, 20.296], [8.017, 1.994, 23.837], [4.4, 4.903, 18.497], [10.166, 3.972, 18.595], [2.87, 2.175, 19.819], [8.022, 7.244, 23.832], [1.02, 5.88, 22.363], [6.264, 7.259, 19.794], [1.017, 4.441, 23.892], [8.021, 0.765, 20.245], [0.959, 8.776, 13.638], [7.8, 8.493, 19.473], [4.519, 4.435, 23.886], [8.212, 10.02, 18.217], [2.477, 3.814, 18.686], [9.777, 2.043, 21.882], [2.772, 8.539, 23.465], [1.042, 6.544, 20.108], [4.274, 0.906, 16.364], [6.186, 5.915, 18.338], [8.213, 8.916, 16.57], [8.019, 4.436, 23.888], [0.092, 7.093, 15.372], [9.773, 10.014, 22.079], [4.787, 8.561, 19.452], [1.213, 3.093, 13.854], [6.27, 4.761, 22.073], [1.073, 5.21, 17.881], [10.167, 9.201, 18.884], [4.522, 7.242, 23.832], [2.77, 7.29, 21.878], [9.782, 7.293, 21.879], [4.409, 0.785, 20.18], [8.02, 5.876, 22.361], [8.115, 6.061, 20.206], [2.768, 4.763, 22.077], [8.021, 0.625, 22.366], [4.523, 9.684, 23.89], [8.02, 9.686, 23.891], [1.023, 9.689, 23.895], [4.883, 1.008, 14.526], [1.266, 4.921, 11.81], [4.239, 9.561, 11.952], [4.667, 9.343, 14.132], [0.096, 0.684, 13.685], [2.766, 7.621, 15.07], [1.621, 4.488, 16.219], [5.255, 6.875, 15.152], [2.926, 4.19, 13.13], [9.616, 2.23, 19.645], [10.06, 4.029, 12.772], [7.819, 5.548, 16.036], [9.797, 6.472, 17.964], [7.695, 4.06, 10.187], [8.342, 1.104, 13.683], [4.116, 2.927, 14.468], [9.388, 2.603, 14.689], [2.974, 2.809, 16.433], [9.613, 0.946, 17.904], [5.956, 5.018, 15.013], [8.192, 4.949, 18.154]]}, "structure_after_r2SCAN": {"cell_angstrom": [10.5, 10.5, 29.0], "elements": "Si Si Si O O Si O Si O O O O O Si O Si O Si O O O Si O O Si O O O O O Si Si Si O Si Si O Si O O O O Si O Si O O O O O Si Si O O O Si Si O O O Si O O Si O O O O O O O O O O Hf O Hf Hf Hf O O Hf O O O O O O Hf Hf O Hf Hf O O Hf Hf O O Hf Hf Hf O O O Hf O Hf O Hf Hf O O O O O Hf O O Hf O O O O O O O O O O Hf O O O O O Hf O O Hf O O O Hf O Yb O O O O O Yb Lu Lu O O O Yb O O Yb O Lu Lu", "tags": "01111111100001010101110111110010001100111110011111000000000100001001011121112222112112211221212212122121211122121112112211112121121122212122222111111111111111111111", "positions_angstrom": [[6.223, 4.49, 6.473], [6.223, 4.08, 9.587], [8.482, 2.687, 10.489], [5.366, 1.16, 12.401], [8.144, 7.767, 13.68], [4.332, 6.23, 10.935], [0.866, 5.094, 9.154], [1.321, 8.342, 15.124], [4.072, 5.933, 12.469], [4.187, 0.811, 5.823], [7.568, 8.087, 5.924], [6.368, 3.982, 8.001], [7.666, 4.291, 5.725], [4.396, 8.383, 15.27], [9.73, 7.758, 7.406], [4.648, 2.056, 11.257], [4.166, 2.169, 8.017], [1.15, 10.202, 12.81], [9.373, 4.705, 7.66], [9.983, 3.15, 10.059], [0.486, 9.921, 11.326], [0.42, 2.069, 14.625], [4.89, 8.663, 6.278], [1.081, 9.532, 16.194], [7.922, 6.574, 12.526], [5.069, 7.713, 10.754], [6.802, 5.539, 13.048], [3.535, 3.097, 11.563], [3.679, 10.112, 8.116], [10.27, 10.38, 7.133], [7.375, 10.489, 9.27], [9.988, 9.17, 8.147], [6.169, 7.696, 6.733], [6.127, 0.39, 8.298], [6.528, 7.953, 10.032], [1.426, 5.879, 10.447], [9.416, 6.224, 5.376], [9.2, 7.764, 5.871], [8.57, 2.44, 12.068], [2.98, 6.139, 10.07], [2.645, 0.269, 12.854], [9.318, 5.806, 12.457], [1.257, 8.787, 10.375], [8.571, 9.499, 8.824], [10.389, 3.931, 8.672], [6.648, 9.578, 10.429], [8.076, 1.344, 9.74], [7.593, 7.188, 10.974], [5.404, 5.338, 10.086], [1.141, 1.704, 15.993], [9.216, 4.729, 6.029], [3.746, 9.859, 6.496], [6.428, 7.874, 8.357], [5.076, 3.48, 5.868], [2.205, 9.547, 5.956], [0.645, 10.102, 5.8], [0.906, 2.618, 6.13], [0.977, 9.071, 8.767], [0.717, 1.18, 5.328], [5.709, 2.668, 10.195], [3.995, 2.358, 6.397], [5.842, 6.102, 6.435], [2.51, 2.918, 6.004], [4.596, 0.791, 8.779], [4.152, 0.76, 10.324], [0.59, 2.769, 7.75], [10.373, 3.712, 5.454], [2.765, 8.828, 10.823], [10.183, 8.895, 5.105], [4.553, 9.017, 16.741], [4.676, 4.441, 16.584], [0.654, 7.294, 10.63], [9.69, 5.187, 21.89], [6.744, 1.406, 14.865], [6.239, 2.176, 19.571], [7.553, 3.448, 18.893], [0.941, 1.052, 22.182], [6.19, 8.96, 23.279], [2.686, 3.714, 23.282], [6.19, 10.434, 21.89], [4.698, 3.581, 19.408], [0.917, 10.774, 17.7], [6.19, 2.462, 21.697], [0.98, 1.575, 19.971], [2.771, 6.635, 17.988], [4.438, 2.417, 23.655], [0.94, 2.422, 23.655], [6.242, 0.689, 18.16], [4.246, 10.468, 18.006], [9.69, 3.716, 23.282], [2.691, 10.437, 21.896], [9.612, 7.796, 19.542], [6.187, 3.712, 23.281], [2.66, 1.465, 18.002], [0.94, 7.67, 23.655], [9.693, 8.965, 23.284], [2.814, 7.874, 19.553], [2.69, 2.464, 21.696], [2.348, 9.572, 18.661], [4.44, 1.05, 22.181], [4.438, 6.298, 22.175], [8.763, 7.496, 15.551], [6.193, 7.71, 21.693], [4.362, 6.462, 20.111], [7.936, 2.417, 23.653], [4.312, 5.235, 18.313], [10.111, 4.328, 18.406], [2.798, 2.535, 19.644], [7.941, 7.667, 23.648], [0.939, 6.303, 22.179], [6.175, 7.607, 19.62], [0.936, 4.864, 23.708], [7.964, 1.14, 20.086], [0.961, 8.812, 13.613], [7.706, 8.817, 19.243], [4.438, 4.858, 23.703], [8.161, 10.354, 18.03], [2.402, 4.142, 18.481], [9.696, 2.466, 21.698], [2.691, 8.962, 23.282], [0.948, 6.914, 19.966], [4.223, 1.104, 16.283], [6.104, 6.235, 18.195], [8.281, 9.233, 16.396], [7.938, 4.86, 23.704], [0.241, 7.167, 15.46], [9.692, 10.437, 21.895], [4.685, 8.895, 19.397], [1.234, 3.096, 13.698], [6.189, 5.184, 21.89], [0.99, 5.497, 17.588], [10.085, 9.541, 18.754], [4.441, 7.665, 23.648], [2.689, 7.714, 21.695], [9.7, 7.716, 21.696], [4.351, 1.159, 20.029], [7.939, 6.299, 22.177], [8.029, 6.436, 20.052], [2.687, 5.186, 21.893], [7.94, 1.048, 22.182], [4.442, 10.107, 23.706], [7.938, 10.109, 23.707], [0.942, 10.112, 23.712], [4.898, 1.166, 14.471], [1.293, 4.938, 11.757], [4.259, 9.622, 11.924], [4.723, 9.541, 14.119], [0.101, 0.716, 13.646], [2.854, 7.846, 15.092], [1.586, 4.657, 16.004], [5.373, 7.146, 15.108], [2.914, 4.271, 13.08], [9.563, 2.573, 19.448], [10.082, 4.0, 12.609], [7.831, 5.783, 15.973], [9.661, 6.831, 17.792], [7.725, 4.075, 10.176], [8.331, 1.13, 13.7], [4.095, 3.032, 14.397], [9.412, 2.682, 14.588], [2.973, 3.014, 16.314], [9.566, 1.26, 17.749], [5.992, 5.28, 14.952], [8.121, 5.279, 18.075]]}, "run_times": ["melt and quench of 2 cells with the learned potential PET-MAD, 64 runs (164 atoms): 2,031 to 5,452 s each on 4 vCPUs (AMD EPYC, Intel Xeon).", "r²SCAN relaxation in VASP, 128 runs (164 atoms): 2,058 to 8,592 s each on 16 vCPUs (AMD EPYC, Intel Xeon).", "HSE06 single point in VASP, 4 runs (164 atoms): 1,301 to 2,022 s each on 16 vCPUs (AMD EPYC, Intel Xeon)."]}